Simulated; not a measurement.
{"formula": "Sr3Ag2Ga9", "space_group": "Immm", "property": "plasma frequency and Fermi velocity", "method": {"name": "r²SCAN", "program": "The DFT code and BoltzTraP2 26.3.1", "known_error": "In our tests on 28 metals, its plasma frequencies missed the measured ones by 13% in the median and were mostly too high, most of all in the magnets Fe and FeSn, at 1.7 and 2.6 times the measured."}, "notes": ["BoltzTraP2 interpolated the bands from 2236 irreducible k-points. The sums over the Fermi surface are at 300 K, without spin–orbit coupling. The plasma frequency is Drude's, unscreened. All electrons are taken to have one mean free path λ, which isn't calculated. Correlations that make electrons heavier are left out."], "values": {"plasma_frequency_eV": 3.42, "rms_fermi_velocity_1e5_m_per_s": 6.38, "resistivity_times_mean_free_path_1e-16_ohm_m2": 28.8, "lowest_plasma_frequency_eV": 2.71, "highest_plasma_frequency_eV": 3.99, "resistivity_times_mean_free_path_along_best_axis_1e-16_ohm_m2": 22.4, "resistivity_times_mean_free_path_along_worst_axis_1e-16_ohm_m2": 43.5}, "structure": {"cell": {"a": 4.452, "b": 9.822, "c": 13.332}, "sites": [["Sr", "2a", 0, 0, 0], ["Sr", "4i", 0, 0, 0.3046], ["Ag", "4h", 0, 0.1969, 0.5], ["Ga", "2d", 0.5, 0, 0.5], ["Ga", "8l", 0, 0.2749, 0.1457], ["Ga", "8l", 0, 0.3659, 0.3389]], "relaxed_in": "r²SCAN", "starting_structure": "a calculated one from the Alexandria database"}, "ground_state": {"method": "r²SCAN", "program": "dft", "energy_above_hull_meV_per_atom": 41, "magnetic_order": "none"}, "notes_on_the_results": {"notes": ["The plasma frequency is 3.99 eV along a, 3.43 along c and 2.71 along b, with a root mean square of 3.42. On their own k-mesh, these sums have 0.23 states per eV and atom at the Fermi level.", "The resistivity times λ is 22.4 × 10⁻¹⁶ Ω m² along a, 27.4 along c and 43.5 along b, with a harmonic mean of 28.8."]}, "run_times": {"this_property": ["r²SCAN single point with band energies, 10 runs (14 atoms, 160 k-points): from 14 s (bands at 54 k-points) to 61 s (bands at 1,118 k-points) on 16 vCPUs (AMD EPYC), summing to 6.2 min.", "BoltzTraP2, band interpolation and Boltzmann transport, 5 runs (14 atoms, 6 bands): from 3 s (54 irreducible k-points) to 22 s (2,236 irreducible k-points) on 4 vCPUs (Intel Xeon), summing to 41 s.", "Together these used 1.7 vCPU-hours."]}}